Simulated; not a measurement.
{"formula": "AgZrVO5", "space_group": "C2/c", "property": "large polarons", "method": {"name": "r²SCAN, by Fröhlich's model and Feynman's solution of it, from the band masses, the Born charges and the vibrations at Γ", "program": "dft", "known_error": "In our tests on six simple semiconductors and halides, the electrons' coupling lay within 20% of the value that follows from measurements in five (listed by Devreese, arXiv:cond-mat/0004497) and was half of it in CuCl (whose measured phonon we took from memory), and holes, edges of d or f bands and compounds of Pb, Bi or Po weren't tested."}, "notes": ["The remaining notes are on the crystal's structure and ground state.", "r²SCAN puts Cu's and Ag's filled d levels too high, so such a compound's gap is typically 0.8 to 1.5 eV too narrow, and can close."], "caution": "Some of these results are doubtful; see the notes after them.", "values": {"electron_frohlich_coupling": null, "electron_polaron_binding_meV": null, "electron_polaron_mass_m_e": null, "hole_frohlich_coupling": null, "hole_polaron_binding_meV": null, "hole_polaron_mass_m_e": null, "mean_longitudinal_polar_phonon_meV": null}, "structure": {"cell": {"a": 7.407, "b": 8.914, "c": 7.714, "beta": 114.99}, "sites": [["Ag", "4e", 0, 0.3217, 0.25], ["Zr", "4a", 0, 0, 0], ["V", "4e", 0, 0.6652, 0.25], ["O", "4e", 0, 0.0725, 0.25], ["O", "8f", 0.0757, 0.2216, 0.6152], ["O", "8f", 0.1931, 0.4466, 0.8966]], "relaxed_in": "r²SCAN", "starting_structure": "a calculated one from the Alexandria database"}, "ground_state": {"method": "r²SCAN", "program": "dft", "energy_above_hull_meV_per_atom": 37, "magnetic_order": "none"}, "notes_on_the_results": {"notes": ["A vibration at Γ is imaginary, at 51i cm⁻¹, so the crystal would distort. That vibration's kinetic energy is 70% O, 18% Ag and 12% V. The model can't be solved with that vibration. ε∞, which doesn't depend on the vibrations, is 4.55."]}, "run_times": {"this_property": ["r²SCAN DFPT Γ-point phonons, permittivity and Born charges with their ground state (16 atoms, 84 k-points, further k-points of its own for the field's response): 86 s on 16 vCPUs (Intel Xeon).", "r²SCAN single point with band energies, 2 runs (16 atoms, 45 k-points): 11 s (bands at 105 k-points) and 30 s (bands at 189 k-points) on 16 vCPUs (Intel Xeon).", "r²SCAN single point with band energies, 2 runs (16 atoms, 45 k-points, bands at 5 k-points): 14 s each on 4 vCPUs (Intel Xeon).", "Together these used 36 vCPU-minutes."]}}